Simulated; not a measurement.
{"film": "amorphous In–Y oxide (In:Y = 5:1)", "defect": "one H in an oxygen vacancy", "series": "Single H atoms in oxygen vacancies in amorphous In–Y oxide (In:Y = 5:1), from site to site", "method": "Plane-wave PAW DFT in our DFT code, at the one k-point (¼, ¼, ¼) and at the film's own fixed lattice. r²SCAN found the structures, with the middle of a smooth cutoff at 330 eV in the searches and then at 540 eV. HSE06, DD-PBE0 and HISS are single points at those structures, at 510 eV. DD-PBE0 has 1/ε∞ = 0.248 of exact exchange, by the film's calculated ε∞, and HISS is a double range-separated hybrid. An even number of electrons was relaxed without spin, and then tested for a lower magnetic state in r²SCAN, but in the hybrids only at saddles with a narrow gap. \"HSE06, relaxed\" is no single point, but has each structure converged again in HSE06. At each charge DFT relaxed starting structures about the site, and for a full shell that stayed there a learned potential proposed more. The lowest form at the site was taken, which needn't be the lowest in the cell. Where hops were searched, it then settled, step by step, into any lower minimum that it reaches with its electrons kept, either over less than 0.2 eV or, if that minimum is no hop away, by a way no higher than its lowest hop. Values are for the settled form unless they say otherwise. Only forms with the H on metal were searched, and a hydroxyl beside trapped electrons may lie lower, as one did by 1.1 eV in r²SCAN in a cell of amorphous SnO₂. Further electrons count as the defect's if a metal within 4.2 Å of the H has a good share of them, so their trap may be a new bond beside it. Some starts at −1 moved metals, an O or the H by 1 to 3 Å to make room for one, and how fast such a form arises is unknown. The learned potential followed up only the first round of those starts, and only where that gave a new or lower form. A formation energy has the Fermi level at the conduction edge, counts O from ½O₂ and H from ½H₂ at rest, and has Kumagai and Oba's correction for a charge's images. A level (q/q′) is the Fermi level at which those charges tie. Levels are counted from the same method's conduction edge in the perfect cell, with its atoms at rest, so a negative one is in the gap and a positive one in the band. That edge is at Γ, from a 2×2×2 mesh. Electrons that spread over more than a quarter of the atoms are the band's, and give no value. Atoms' shares and charges, lengths and harmonic wavenumbers are r²SCAN's. A free energy adds the ideal gas and three modes for each atom that comes or goes, and no other change in the film's vibrations or edges. To see whether the glass itself had relaxed, each full shell's form was undone, with any missing O put back in the best of up to 25 holes. A form one hop away wasn't, and may include such a gain. It's the end of one of the lowest few hops, and others may end lower. A metal counts as bonded to O and to H within 2.65 and 2.45 Å for In and 2.95 and 2.7 Å for Y. A bond to O is broken or made if it passes that by 0.15 Å on both sides. Coordinates are in Å from the O, the vacant site, the H or the middle of two H.", "film's_making": "The film is modelled by 6 cubic and periodic cells of 150 atoms, with no surface and no hydrogen of their own. They're fully oxidised (In at +3, Y at +3), so no cation dopes them, and they have no carriers. A learned potential cooled each from a melt, at 30 K/ps from 1,900 to 700 K, at no pressure. Its cations began mixed at random, and cells so small can't show whether they would separate. 2 more of this film's cells were dropped for beginning to crystallise. r²SCAN relaxed the cells to zero pressure, though a cube keeps a shear stress, mostly of 1 to 2 GPa, and aged them: it put a vacancy (neutral, and +2) or a proton at each O, or a hydride beside each metal atom, relaxed, undid that and relaxed again, and kept forms that were over 0.04 eV lower with no O–O or metal–metal bond. A wider search can still find lower ones. A sputtered or ALD film isn't made so, and its structure may differ.", "known_errors": "A random sample of defects was repeated, across some tens of amorphous oxides of In or Sn with various other cations. At the same structures, 34 r²SCAN levels differed in VASP by 0.03 eV, and 70 formation energies by 0.05 (root mean squares; 2 and 4% of the gap). From each method's conduction edge, 136 levels lay on average 0.53 eV higher in r²SCAN than in the RPA with G₀W₀'s edge, and 0.38 higher in HSE06 (20 and 14% of G₀W₀'s gap). DD-PBE0's and HISS's differed from the RPA's by 2 and 4% of it (root mean squares), though their gaps are 19 and 23% wider. None of those was a one-electron level, or that of a hydroxyl's own search. The following tests are of the same methods in amorphous In–Ga–Zn oxides, and not in this film. At 34 sites r²SCAN's search was repeated with twice the effort and another seed. Of their 60 forms, 49 kept their energy within 0.05 eV. Seven came out lower, by up to 0.4 eV (about 30% of r²SCAN's gap), and four higher, by up to 0.75. Forms in five compositions were relaxed again in cells eight times as large, in r²SCAN at the lower cutoff and with no new search. Some bare vacancies then gave their electrons to the band, and fell by 0.4 to 1.5 eV (30% of r²SCAN's gap or more), so the small cell can hold forms that a film wouldn't. They were all three neutral ones whose filled level lay within 0.3 eV of the conduction edge, three of 13 from there to 0.7, and seven of nine at +1 within 0.6, but none of 13 deeper forms. With electrons kept at the defect, 39 levels moved by 0.05 eV (root mean square; 4% of that gap), and 81 formation energies by 0.06, but 20 others, in which more than five atoms move over 0.5 Å, by 0.18 (15%). Those tests were made before starts that rearrange the film were added at −1. With about twice the starts, that form's energy then stayed within 0.05 eV at 11 of 16 sites, fell at two, by up to 0.7 eV (about half of r²SCAN's gap), and rose at three, by up to 0.5. In cells eight times as large, 20 forms with two electrons trapped beside one H were relaxed again too. Five of the nine whose filled level lay over r²SCAN's conduction edge or within 0.3 eV of it gave them to the band, but none of 11 deeper ones. With their electrons kept, their levels moved by 0.05 eV (root mean square; 3% of r²SCAN's gap).", "lab_check": "Nothing that this method gives for defects in this film has been checked against measurements. Against six measured amorphous oxides with Sn or Mg, HSE06's gaps were on average 31% too narrow, and HISS's and DD-PBE0's 12 and 15% off (root mean squares). What follows is of the same method in oxides of In, Ga and Zn alone. We found no measured thermodynamic level or formation energy of this defect in an amorphous film, so those and their trends with composition are unchecked. In crystalline ZnO, r²SCAN makes H on an O site a shallow donor, as is observed. Five of hydrogen's harmonic wavenumbers in crystalline ZnO and In₂O₃ were 5.3% from measured ones in r²SCAN (root mean square, with the stretches' anharmonicity taken out), which just misses our bar of 5%. This defect's two were 8% low and 5% high. HSE06's gap of amorphous InGaZnO₄ is 21% under measured ones, and DD-PBE0's and HISS's are 8 to 9% over.", "cell": {"atoms": "In50 Y10 O90", "side_Å": 12.6, "film's_density_g/cm³": 6.63}, "site": "cell 6, site 131 (In4), an O that was chosen at random, apart from its cell's others", "that_O_in_the_perfect_film": {"its_metals_(and_how_many_O_each_has)": "In at 2.08 Å (5 O), In at 2.16 Å (6 O), In at 2.17 Å (6 O), In at 2.18 Å (6 O)", "Bader_charge_e": -1.29, "electron's_potential_energy_over_the_mean_at_O_eV": -0.14, "atoms_within_3.5_Å_xyz": "O 0.00 0.00 0.00; In 0.85 1.87 -0.36; In -2.08 0.46 0.35; In 0.54 -0.63 2.01; In 1.37 -1.41 -0.94; O 2.36 0.54 -1.08; O -1.48 -1.16 1.90; O 0.67 -2.47 0.87; O -1.09 2.40 0.64; O -2.50 -1.26 -0.88; O -0.24 -0.05 -3.03; O 2.56 0.00 1.69; Y -1.47 -2.86 0.25; O 0.09 -2.80 -1.85; O 0.03 2.80 -2.00; O 0.48 1.60 3.01"}, "cell's_gap_eV": {"r²SCAN": 1.46, "HSE06": 2.4, "DD-PBE0": 3.08, "HISS": 3.29, "HSE06, relaxed": 2.46}, "calculated_static_permittivity_in_the_correction": 16.1, "charges": [{"charge": "+1", "starting_structures": "26", "hydrogen_is": "H on metal", "hydrogen": [{"nearest_O_Å": 2.489, "its_metals": "In at 1.93 Å (4 O), In at 2.16 Å (5 O), In at 2.29 Å (5 O), In at 2.42 Å (5 O)", "Bader_charge_e": -0.52}], "from_the_chosen_site_Å": 0.12, "film's_change": {"furthest_move": "O by 0.20 Å"}, "atoms_within_3.5_Å_xyz": "H 0.00 0.00 0.00; In 0.79 1.72 -0.39; In 0.54 -0.69 1.98; In -2.23 0.39 0.31; In 1.42 -1.66 -1.05; O 2.21 0.32 -1.10; O -1.48 -1.10 1.75; O -1.12 2.21 0.58; O 0.61 -2.48 0.78; O -2.48 -1.31 -0.94; O 2.53 -0.10 1.62; O -0.27 -0.16 -3.05; O 0.46 1.47 2.94; O -0.01 2.69 -2.02; Y -1.54 -2.99 0.15; O 0.02 -2.92 -1.90", "H's_wavenumbers_cm⁻¹": [1287, 931, 669], "formation_energy_eV": {"r²SCAN": 3.14, "HSE06": 3.05, "DD-PBE0": 3.37, "HISS": 3.66, "HSE06, relaxed": 3.09}, "of_which_the_images'_correction_in_r²SCAN_eV": 0.1, "to_add_for_a_free_energy_eV": {"for its O, against 0.2 bar of O₂": {"100 °C": -0.4}, "for its H, against 0.05 bar of H₂": {"100 °C": 0.29, "250 °C": 0.42}, "note": "Those two gases can't be in equilibrium together. In H₂, water sets a far lower potential for O, which wasn't calculated."}}, {"charge": "0", "starting_structures": "10, of which 9 gave electrons to the conduction band", "hydrogen_is": "H on metal", "hydrogen": [{"nearest_O_Å": 2.616, "its_metals": "In at 1.94 Å (4 O), In at 2.20 Å (5 O), In at 2.39 Å (5 O)", "Bader_charge_e": -0.5}], "trapped_electrons": {"of_the_highest_filled_level": "In with 4 O has 28% (and gains 0.54 e), In with 4 O has 5% (and gains 0.15 e)", "closest_of_those_metals": "In–In at 3.20 Å, against 3.29 in the perfect film"}, "from_the_chosen_site_Å": 0.37, "film's_change": {"furthest_move": "O by 1.84 Å", "move_over_0.5_Å": "3 O", "bonds_broken": "4 In–O", "bonds_made": "3 In–O"}, "trapped_electrons'_Kohn–Sham_level_eV": {"r²SCAN": -0.3, "HSE06": -0.76, "DD-PBE0": -1.41, "HISS": -1.29, "HSE06, relaxed": -0.81}, "formation_energy_eV": {"r²SCAN": 5.39, "HSE06": 5.08, "DD-PBE0": 5.1, "HISS": 5.46, "HSE06, relaxed": 5.08}}, {"charge": "−1", "starting_structures": "96, of which 63 gave electrons to the conduction band, 2 went to another place or bonding and 2 trapped their charge elsewhere in the film", "hydrogen_is": "H on metal", "hydrogen": [{"nearest_O_Å": 2.519, "its_metals": "In at 1.98 Å (4 O), In at 2.23 Å (5 O), In at 2.23 Å (5 O), In at 2.43 Å (5 O)", "Bader_charge_e": -0.53}], "trapped_electrons": {"of_the_highest_filled_level": "In with 4 O has 23% (and gains 0.71 e), In with 5 O has 12% (and gains 0.34 e)", "closest_of_those_metals": "In–In at 2.84 Å, against 3.58 in the perfect film"}, "from_the_chosen_site_Å": 0.04, "film's_change": {"furthest_move": "O by 1.18 Å", "move_over_0.5_Å": "1 O", "bonds_broken": "2 In–O", "bonds_made": "1 In–O"}, "atoms_within_3.5_Å_xyz": "H 0.00 0.00 0.00; In 0.86 1.75 -0.32; In -2.16 0.39 0.39; In 0.52 -0.73 2.04; In 1.49 -1.63 -1.02; O 2.26 0.36 -1.06; O -1.05 2.23 0.64; O -1.50 -1.30 1.73; O 0.71 -2.46 0.79; O -2.46 -1.28 -0.91; O 2.42 0.18 1.75; O -0.25 -0.12 -3.04; O -0.41 0.82 3.20; Y -1.50 -2.97 0.15; O 0.04 2.71 -1.97; O 0.05 -2.89 -1.87", "H's_wavenumbers_cm⁻¹": [1190, 935, 665], "trapped_electrons'_Kohn–Sham_level_eV": {"r²SCAN": -0.06, "HSE06": -0.51, "DD-PBE0": -1.15, "HISS": -0.94, "HSE06, relaxed": -0.72}, "formation_energy_eV": {"r²SCAN": 5.47, "HSE06": 5.09, "DD-PBE0": 4.8, "HISS": 5.23, "HSE06, relaxed": 5.03}, "of_which_the_images'_correction_in_r²SCAN_eV": 0.05, "to_add_for_a_free_energy_eV": {"for its O, against 0.2 bar of O₂": {"100 °C": -0.4}, "for its H, against 0.05 bar of H₂": {"100 °C": 0.29}, "note": "Those two gases can't be in equilibrium together. In H₂, water sets a far lower potential for O, which wasn't calculated."}}], "level_(+1/−1)_from_the_conduction_edge_eV": {"r²SCAN": 1.17, "HSE06": 1.02, "DD-PBE0": 0.72, "HISS": 0.78, "HSE06, relaxed": 0.97}, "stable_charge_at_the_conduction_edge,_before_any_hop": {"r²SCAN": "+1", "HSE06": "+1", "DD-PBE0": "+1", "HISS": "+1", "HSE06, relaxed": "+1"}, "those_methods_agree_on_it": true, "formation_energy_of_this_site's_vacancy_with_no_H,_before_any_settling_elsewhere,_by_charge_eV": {"+2": {"r²SCAN": 3.18, "HSE06": 3.24, "DD-PBE0": 3.86, "HISS": 4.25, "HSE06, relaxed": 3.31}, "0": {"r²SCAN": 3.69, "HSE06": 3.46, "DD-PBE0": 3.5, "HISS": 4.04, "HSE06, relaxed": 3.45}}, "energy_of_filling_it_from_H₂,_for_each_H,_with_electrons_at_the_conduction_edge_eV": {"from charge 0 to +1": {"r²SCAN": -0.55, "HSE06": -0.41, "DD-PBE0": -0.13, "HISS": -0.37, "HSE06, relaxed": -0.36}, "from charge +2 to +1": {"r²SCAN": -0.04, "HSE06": -0.19, "DD-PBE0": -0.5, "HISS": -0.58, "HSE06, relaxed": -0.22}}, "notes": ["At charge 0, in r²SCAN, the highest filled level lies over the conduction edge or within 0.6 eV of it, so in a larger cell the band may take its electrons.", "At charge −1, in r²SCAN, the highest filled level lies over the conduction edge or within 0.3 eV of it, so in a larger cell the band may take its electrons.", "At charge −1, a start in which the vacancy or its H went to another place or bonding lay 0.1 eV lower in the search."], "note_on_the_runs": "A run of rough relaxations has up to four, with the time of all and the steps of the longest.", "run_times": ["rough r²SCAN relaxations of a search, in our DFT code, 50 runs (150 atoms): 43 to 1,784 s each on 4 vCPUs (AMD EPYC, AMD EPYC 9755, Intel Xeon).", "relaxations with a learned potential, and not DFT, 2 runs (150 atoms): 6 to 7 s each on one shared H100.", "r²SCAN relaxation and single point, in our DFT code, 5 runs (150 atoms): 183 to 580 s each on 8 vCPUs (AMD EPYC, AMD EPYC 9755, Intel Xeon).", "single points in HSE06, DD-PBE0, HISS, with the search for lower states, in our DFT code, 5 runs (150 atoms): 38 to 146 s each on one H100.", "HSE06 relaxation and single point, in our DFT code, 5 runs (150 atoms): 20 to 46 s each on one H100.", "r²SCAN force constants by finite differences, in our DFT code, 3 runs (150 atoms): 143 to 282 s each on 8 vCPUs (AMD EPYC, Intel Xeon).", "the molecule O₂ in each method, in our DFT code (2 atoms): 44 s on one H200.", "the molecule H₂ in each method, in our DFT code (2 atoms): 56 s on one H200.", "single points in r²SCAN, HSE06, DD-PBE0, HISS, with the search for lower states, in our DFT code (150 atoms): 109 s on one H100.", "single points in HSE06, with the search for lower states, in our DFT code (150 atoms): 33 s on one H100."]}